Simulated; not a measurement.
{"formula": "MgPtZn", "space_group": "P-62m", "property": "plasma frequency and Fermi velocity", "method": {"name": "r²SCAN", "program": "The DFT code and BoltzTraP2 26.3.1", "known_error": "In our tests on 28 metals, its plasma frequencies missed the measured ones by 13% in the median and were mostly too high, most of all in the magnets Fe and FeSn, at 1.7 and 2.6 times the measured."}, "notes": ["BoltzTraP2 interpolated the bands from 748 irreducible k-points. The sums over the Fermi surface are at 300 K, without spin–orbit coupling. The plasma frequency is Drude's, unscreened. All electrons are taken to have one mean free path λ, which isn't calculated. Correlations that make electrons heavier are left out."], "structure": {"cell": {"a": 6.64, "c": 3.911}, "sites": [["Mg", "3f", 0.417, 0, 0], ["Pt", "1a", 0, 0, 0], ["Pt", "2d", "1/3", "2/3", 0.5], ["Zn", "3g", 0.7499, 0, 0.5]], "relaxed_in": "r²SCAN", "starting_structure": "a calculated one from the Alexandria database"}, "values": {"plasma_frequency_eV": 6.19, "rms_fermi_velocity_1e5_m_per_s": 9.37, "resistivity_times_mean_free_path_1e-16_ohm_m2": 12.6, "lowest_plasma_frequency_eV": 5.9, "highest_plasma_frequency_eV": 6.33, "resistivity_times_mean_free_path_along_best_axis_1e-16_ohm_m2": 12.3, "resistivity_times_mean_free_path_along_worst_axis_1e-16_ohm_m2": 13.3}, "ground_state": {"method": "r²SCAN", "program": "dft", "energy_above_hull_meV_per_atom": 25, "magnetic_order": "none"}, "notes_on_the_results": {"notes": ["The plasma frequency is 6.33 eV in the ab plane and 5.90 along c, with a root mean square of 6.19. On their own k-mesh, these sums have 0.28 states per eV and atom at the Fermi level.", "The resistivity times λ is 12.3 × 10⁻¹⁶ Ω m² in the ab plane and 13.3 along c, with a harmonic mean of 12.6.", "The remaining notes are on the crystal's structure and ground state.", "The crystal lies 25 meV per atom above another structure of this formula, one built by analogy with a form of MgCoZn, in space group Imma."]}, "run_times": {"this_property": ["r²SCAN single point with band energies, 2 runs (9 atoms, 360 k-points): 28 s (bands at 56 k-points) and 41 s (bands at 126 k-points) on 4 vCPUs (Intel Xeon).", "r²SCAN single point with band energies, 5 runs (9 atoms, 360 k-points): from 18 s (bands at 312 k-points) to 36 s (bands at 748 k-points) on 16 vCPUs (Intel Xeon), summing to 2.5 min.", "BoltzTraP2, band interpolation and Boltzmann transport, 4 runs (9 atoms, 6 bands): from 11 s (312 irreducible k-points) to 21 s (748 irreducible k-points) on 4 vCPUs (AMD EPYC), summing to 63 s.", "Together these used 49 vCPU-minutes."]}}